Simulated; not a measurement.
{"formula": "Ag2ZnSiS4", "space_group": "Pc", "property": "point defect", "of": {"defect": "Zn on Ag's site", "site": ["Ag", "2a", 0.234, 0.3205, 0.7475]}, "method": {"name": "HSE06 supercell at one k-point, with the atoms held where r²SCAN left them after a search in PBEsol, and corrected for its size", "program": "VASP 6.6.1, with our DFT code for the band gap and the permittivities, and pydefect 0.10.1 for the correction", "known_error": "This sort of defect wasn't checked systematically, but donors' levels deeper than 0.1 eV were 0.3 eV from measured ones on average, and anion vacancies' 0.5 eV."}, "notes": ["Charges from +1 to −1 were calculated, in a supercell of 64 atoms whose images lie 12.1 Å apart. There, at one mean-value k-point, away from Γ, VASP relaxed eleven defect structures with PBEsol, and then, with r²SCAN, the best at each charge that the defect held. A relaxation stops, often at its first step in the second functional, once it is predicted to gain under 4 meV more in the first or 8 meV in the second, and that gain is counted. One that runs out of steps may have up to 50 meV left. The size correction (after Kumagai and Oba) uses a static permittivity of 8.5 to 8.7 by axis. Of two sites it is on the one that is lowest at a charge of +1, by 0.12 eV in PBEsol. Its other charges were started only there, and on another site its levels may differ.", "A DX centre isn't ruled out, since the search has missed that deep state of charge −1 in other such donors. Places off the site weren't searched at a charge of +1, and so small an ion may lie lower at one. Only the nearest neighbours are listed, so longer bonds may be left out.", "The remaining notes are on the crystal's structure and ground state.", "r²SCAN puts Cu's and Ag's filled d levels too high, so such a compound's gap is typically 0.6 to 1.1 eV too narrow, and can close."], "caution": "Some of these results are doubtful; see the notes after them.", "structure": {"cell": {"a": 6.427, "b": 6.553, "c": 10.163, "beta": 128.8}, "sites": [["Ag", "2a", 0, 0.1536, 0], ["Ag", "2a", 0.234, 0.3205, 0.7475], ["Zn", "2a", 0.7418, 0.3142, 0.242], ["Si", "2a", 0.4979, 0.184, 0.4951], ["S", "2a", 0.1529, 0.1994, 0.4816], ["S", "2a", 0.4096, 0.3156, 0.2733], ["S", "2a", 0.6124, 0.1265, 0.0075], ["S", "2a", 0.8166, 0.3406, 0.7188]], "relaxed_in": "r²SCAN", "starting_structure": "a calculated one from the Materials Project"}, "values": {"host_band_gap_eV": 2.95, "stable_charges": [1, 0], "transition_levels": [{"charges": "+1/0", "above_valence_band_eV": 2.91, "below_conduction_band_eV": 0.04, "kind": "shallow donor"}]}, "ground_state": {"method": "r²SCAN", "program": "our DFT code", "energy_above_hull_meV_per_atom": 0, "magnetic_order": "none"}, "notes_on_the_results": {"notes": ["VASP then ran HSE06 on three of the defect's structures and on the perfect cell, with the atoms held. Those are the states that were stable in r²SCAN or might become so, and the hybrid hasn't tested any other charge. The valence-band top is the perfect cell's highest level, moved by r²SCAN's step from its k-point to the true top, and the gap of 3.0 eV is HSE06's by our DFT code.", "As the Fermi level rises through the gap, the defect's charge goes from +1 to 0. (+1/0) is shallow: no deeper state of its electron was found, and a hydrogen-like model with a calculated band mass of 0.23 free-electron masses binds it by roughly 0.043 eV. No negative state was found to be stable in the gap (though the crossing (+1/−1) lies only 0.05 eV inside the conduction band).", "Counting from the valence-band top, the study from r²SCAN's energies, in the same gap, has (+1/0) at 2.88 eV; (0/−1) unsettled at 2.94 eV. That study's energy at a charge of 0 isn't plain r²SCAN's, whose self-interaction tends to spread a carrier. The trapped electron's energy is taken from its orbital, as calculated in the same structure without that carrier. Not all of that study's levels are settled.", "At a charge of +1, it has 4 S at 2.36 to 2.39 Å, where Ag had 4 S at 2.51 to 2.58 Å.", "A shallow level's depth isn't the hybrid's own, since the model takes its mass and permittivity from the study in r²SCAN. HSE06 often makes so wide a gap too narrow, by a few tenths of an eV or, in the widest, by over 2 eV, so levels may lie further from one edge or both than is given, and one just inside the true gap may be missed."]}, "run_times": {"this_property": ["Our DFT code, r²SCAN single point (16 atoms, 36 k-points): 14 s on 4 vCPUs (AMD EPYC).", "Our DFT code, HSE06 single point with band energies (16 atoms, 36 k-points, bands at 1 k-point): 2.1 min on 16 vCPUs (AMD EPYC).", "Our DFT code, r²SCAN single point with band energies (16 atoms, 60 k-points, bands at 4 k-points): 22 s on 4 vCPUs (AMD EPYC).", "Our DFT code, r²SCAN DFPT Γ-point phonons, permittivity and Born charges with their ground state (16 atoms, 48 k-points, further k-points of its own for the field's response): 1.8 min on 16 vCPUs (AMD EPYC).", "pydefect, finite-size charge corrections, 19 runs: 2 to 3 s each on 4 vCPUs (AMD EPYC), summing to 43 s.", "Its runs, timed or not, include those on the perfect crystal, and the semilocal search for the defect's structures."]}}